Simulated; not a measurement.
{"formula": "CuInSb2Se5", "space_group": "Cmc2_1", "property": "relaxed structure and formation energy", "method": {"name": "r²SCAN+rVV10", "program": "dft"}, "notes": ["A learned potential took the relaxation's first steps, and DFT finished it. No distortion of lower symmetry was looked for, except any that an order of spins or orbitals brings, so the crystal may be unstable against one.", "The values with spin–orbit coupling rest on a further run, with no atom moved. All the others leave it out.", "The hull is built from a list of measured and predicted phases of these elements, in the same method. Most of those were relaxed by a learned potential and then loosely by DFT, which in a few left the potential's cell as it was.", "In our tests the cohesive energies of 22 transition metals missed by 0.4 eV per atom on average, and a compound carries its elements' errors in proportion.", "A label such as Sb1 counts that element's sites, in the structure's order.", "The formation energy is relative to fcc Cu, fcc In, rhombohedral Sb and trigonal Se.", "Our list of phases has no other structure of this formula, so none was compared.", "r²SCAN+rVV10 puts Cu's and Ag's filled d levels too high, so such a compound's gap is typically 0.6 to 1.1 eV too narrow, and can close."], "caution": "Some of these results are doubtful; see the notes after them.", "structure": {"cell": {"a": 3.905, "b": 18.358, "c": 12.484}, "sites": [["Cu", "4a", 0, 0.0682, 0], ["In", "4a", 0, 0.2767, 0.4421], ["Sb", "4a", 0, 0.3981, 0.207], ["Sb", "4a", 0, 0.4061, 0.8025], ["Se", "4a", 0, 0.0051, 0.167], ["Se", "4a", 0, 0.1306, 0.4464], ["Se", "4a", 0, 0.189, 0.0748], ["Se", "4a", 0, 0.2082, 0.7778], ["Se", "4a", 0, 0.4622, 0.3993]], "relaxed_in": "r²SCAN+rVV10", "before_relaxation": {"source": "a calculated one from the Alexandria database", "space_group": "Cmc2_1", "cell": {"a": 3.953, "b": 18.787, "c": 12.882}, "sites": [["Cu", "4a", 0, 0.0663, 0], ["In", "4a", 0, 0.2762, 0.4339], ["Sb", "4a", 0, 0.401, 0.2121], ["Sb", "4a", 0, 0.4075, 0.8014], ["Se", "4a", 0, 0.0067, 0.1676], ["Se", "4a", 0, 0.1316, 0.4409], ["Se", "4a", 0, 0.1875, 0.063], ["Se", "4a", 0, 0.2053, 0.7713], ["Se", "4a", 0, 0.4646, 0.4003]]}}, "values": {"formation_energy_eV_per_atom": -0.338, "energy_above_hull_meV_per_atom": 62, "cohesive_energy_eV_per_atom": 3.21, "band_gap_eV": 0.45, "gap_is_direct": true, "least_direct_gap_eV": 0.45, "density_g_per_cm3": 6.06, "volume_Å3_per_atom": 24.86, "magnetic_order": "none", "formation_energy_with_spin_orbit_eV_per_atom": -0.333, "band_gap_with_spin_orbit_eV": 0.42, "least_direct_gap_with_spin_orbit_eV": 0.42, "dimensions_of_bonding": 3, "is_polar": true, "nearest_neighbours_Å": {"Cu–Se": 2.39, "In–Se": 2.64, "Sb–Se": 2.67}, "neighbours": {"Cu": "4 Se (3 at 2.39 and 1 at 2.41 Å) [CuSe₄ tetrahedron, angles 96 to 115°]", "In": "5 Se (2 at 2.64, 1 at 2.68 and 2 at 2.85 Å) [InSe₅ square pyramid; 1 more Se at 3.45 Å]", "Sb1": "5 Se (1 at 2.67, 2 at 2.82 and 2 at 2.90 Å)", "Sb2": "5 Se (1 at 2.70, 2 at 2.74 and 2 at 3.05 Å) [1 more Se at 3.65 Å]", "Se1": "1 Cu at 2.39 Å and 4 Sb (2 at 2.82 and 2 at 3.05 Å)", "Se2": "1 In at 2.68 Å and 2 Sb at 2.74 Å", "Se3": "1 Cu at 2.41 Å and 2 In at 2.64 Å", "Se4": "2 In at 2.85 Å and 2 Sb at 2.90 Å", "Se5": "2 Cu at 2.39 Å (110° apart) and 2 Sb at 2.67 and 2.70 Å"}, "shortest_distances_of_other_pairs_Å": {"Cu–In": 3.53, "In–Sb": 3.69, "Sb–Sb": 3.79, "Cu–Cu": 3.9, "In–In": 3.9}, "lowest_mixture_of_other_formulas": [{"formula": "Sb2Se3", "space_group": "Pnma", "share_of_atoms": 0.556, "formation_energy_eV_per_atom": -0.289, "structure_is_from": "the Materials Project"}, {"formula": "CuInSe2", "space_group": "I-42d", "share_of_atoms": 0.444, "formation_energy_eV_per_atom": -0.537, "structure_is_from": "the Materials Project"}], "energy_above_that_mixture_meV_per_atom": 62}, "notes_on_the_results": {"notes": ["With a gap as narrow as this crystal's, r²SCAN+rVV10 can put the wrong valley lowest, as it does in Ge.", "Through its 4 Se, Cu shares corners with 2 Cu (Cu–Se–Cu 110°), 2 In and 8 Sb. Through its 5 Se, In shares edges with 2 In and 1 Sb, and corners with 2 Cu and 4 Sb. Through its 5 Se, Sb1 shares a face with 1 Sb, edges with 1 In and 2 Sb, and corners with 4 Cu, 2 In and 2 Sb (Sb–Se–Sb 136°). Through its 5 Se, Sb2 shares a face with 1 Sb, edges with 2 Sb, and corners with 4 Cu, 2 In and 2 Sb (Sb–Se–Sb 136°).", "No moments survive from a start with parallel spins.", "The band gap is direct, at Γ."], "on_the_method": {"known_error": "On compounds with a large volume per atom in our tests, it missed measured formation enthalpies by 0.06 eV per atom and volumes by 1.7% on average. Its competing phases and elements may have used any of our builds. Put on one zero, their energies agreed within 0.13 meV per atom in nine of ten, but about one magnetic run in fifty ended in another state."}}, "run_times": {"relaxation_and_ground_state": ["The learned potential PET-MAD, first guess at the structure, which DFT may not use (18 atoms): 14 s on 4 vCPUs (AMD EPYC).", "r²SCAN+rVV10 single point, 2 runs (18 atoms): 30 s (40 k-points) and 43 s (20 k-points, spin-polarised) on 4 vCPUs (AMD EPYC).", "r²SCAN+rVV10 single point (18 atoms, 80 k-points): 14 s on 16 vCPUs (AMD EPYC).", "r²SCAN+rVV10 relaxation (18 atoms, 81 k-points, 10 steps): 38 s on 16 vCPUs (AMD EPYC).", "r²SCAN+rVV10 single point with band energies, 2 runs (18 atoms, 80 k-points): 15 s (bands at 4 k-points) and 37 s (bands at 69 k-points) on 16 vCPUs (AMD EPYC).", "r²SCAN+rVV10+SOC single point with band energies (18 atoms, 40 k-points, bands at 10 k-points): 42 s on 16 vCPUs (AMD EPYC).", "Together these used 45 vCPU-minutes."]}}